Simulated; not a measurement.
{"material": "amorphous Be₀.₅Hf₀.₅O₀.₉₁N₀.₃₉ on monolayer MoS₂", "family": "amorphous insulators on monolayer channels", "design": {"channel": "MoS2", "host": "Hf", "guest": "Be", "share": 0.5, "nitrogen": 0.3}, "what": "one cell of amorphous Be₀.₅Hf₀.₅O₀.₉₁N₀.₃₉", "formula": "Be26Hf26N20O48", "method": "Quenched from the melt with the learned potential PET-MAD, which also gave the vibrations, and relaxed with its cell in r²SCAN (our DFT code). The gap with vibrations is from one snapshot, so its difference from the gap at rest is noisy. A gap is at Γ. It passes over one filled level for every 20 anions, and up to as many empty ones that are spread over fewer than ten atoms. The optical permittivity is from r²SCAN in VASP.", "check_against_measurements": {"summary": "This method failed its check, against 20 barriers for holes by photoemission on MoS₂ and WS₂ of one or more layers. A change of insulator was 1.31 eV off (root mean square), where 0.5 was allowed and predicting no change gives 1.28. The values were 1.0 eV off, and the worst, one each of TiO₂ and ZnO, 2.5 eV. Three changes of channel on silica were 0.95 eV off, against 0.57. Six conduction edges by internal photoemission were from 0.4 eV too low to 1.4 eV too high. These figures are from before hydrogen was tethered to the anions in the melt. The channel's gap, which the barrier for electrons subtracts, is unchecked, as are the density, the permittivity and the bonds.", "properties": {}}, "caveats": ["By our own rule, a cell is partly crystallised if its cations' strongest Bragg peak is over half a perfect crystal's. Glassy ones have 0.15 to 0.4 of it, and some lie between.", "The hybrid's gaps of these glasses can miss those of real films by about 2 eV either way. Silica's is 9.9 eV against a measured 8.9 (Afanas'ev and Stesmans, 2000)."], "quench_ps": 14.7, "partly_crystallised": false, "density_g_cm3": 7.596, "optical_permittivity_zz": 4.496, "gap_ev": {"r2scan": 3.338, "hse06": 4.208, "dielectric_dependent_pbe0": 4.732, "dielectric_dependent_pbe0_with_vibrations": 4.757}, "cations": {"Be": {"anions_around": 3.423, "median_bond_angstrom": 1.608}, "Hf": {"anions_around": 6.5, "median_bond_angstrom": 2.153}}, "largest_force_left_ev_angstrom": 0.042, "structure_from_learned_potential": {"lattice_angstrom": [[10.911, 0.0, 0.0], [0.0, 10.911, 0.0], [0.0, 0.0, 10.911]], "sites_fractional": [["O", 0.7342, 0.3194, 0.5683], ["O", 0.808, 0.8918, 0.8418], ["O", 0.7089, 0.1448, 0.2628], ["O", 0.9533, 0.2277, 0.6898], ["Be", 0.5055, 0.8295, 0.7226], ["O", 0.4575, 0.2487, 0.4885], ["Be", 0.8771, 0.3516, 0.6458], ["O", 0.0975, 0.9485, 0.4239], ["Be", 0.6025, 0.4706, 0.2265], ["N", 0.4808, 0.8258, 0.3951], ["O", 0.516, 0.5603, 0.3072], ["O", 0.0096, 0.7101, 0.9134], ["Hf", 0.9342, 0.5887, 0.7906], ["N", 0.7573, 0.153, 0.8483], ["Be", 0.7327, 0.7001, 0.1591], ["O", 0.004, 0.5943, 0.1345], ["Be", 0.5285, 0.5575, 0.448], ["Be", 0.1601, 0.6975, 0.9129], ["Be", 0.4184, 0.4874, 0.6386], ["Be", 0.258, 0.6205, 0.0654], ["Hf", 0.3035, 0.8364, 0.4745], ["Hf", 0.6716, 0.6242, 0.6942], ["Hf", 0.766, 0.4804, 0.9866], ["Be", 0.2596, 0.445, 0.8802], ["O", 0.0796, 0.0239, 0.6802], ["Be", 0.2451, 0.8901, 0.0933], ["Hf", 0.6479, 0.2128, 0.438], ["O", 0.5487, 0.4615, 0.6894], ["Be", 0.8912, 0.7759, 0.3567], ["O", 0.2684, 0.3255, 0.3203], ["O", 0.66, 0.773, 0.2586], ["Be", 0.0302, 0.3328, 0.8964], ["N", 0.9209, 0.4074, 0.2953], ["N", 0.3006, 0.1227, 0.7362], ["Hf", 0.1427, 0.2197, 0.6744], ["O", 0.3519, 0.5825, 0.1558], ["Hf", 0.672, 0.0176, 0.7537], ["Be", 0.8294, 0.2089, 0.9634], ["N", 0.289, 0.9912, 0.9669], ["N", 0.242, 0.7558, 0.7992], ["O", 0.162, 0.7421, 0.5573], ["O", 0.8616, 0.1807, 0.4193], ["Hf", 0.0131, 0.7703, 0.1005], ["Hf", 0.9358, 0.0336, 0.4963], ["N", 0.8281, 0.9899, 0.6397], ["O", 0.6147, 0.4006, 0.9203], ["O", 0.103, 0.1694, 0.4863], ["N", 0.6445, 0.8173, 0.6508], ["O", 0.1325, 0.4236, 0.1526], ["O", 0.4953, 0.6903, 0.7934], ["N", 0.9449, 0.4416, 0.5409], ["Be", 0.5779, 0.7015, 0.9198], ["Hf", 0.7963, 0.4728, 0.4271], ["O", 0.864, 0.6466, 0.4074], ["O", 0.5294, 0.9261, 0.8335], ["O", 0.7735, 0.2882, 0.072], ["O", 0.9602, 0.4499, 0.9526], ["O", 0.4678, 0.186, 0.2689], ["N", 0.8036, 0.4444, 0.7643], ["Hf", 0.4632, 0.0013, 0.3131], ["Hf", 0.4677, 0.7269, 0.2233], ["Be", 0.174, 0.6945, 0.6874], ["Hf", 0.4701, 0.9553, 0.0055], ["N", 0.3194, 0.0294, 0.4322], ["Hf", 0.3004, 0.5228, 0.3303], ["Hf", 0.875, 0.2379, 0.2356], ["Be", 0.8067, 0.8354, 0.6944], ["O", 0.4008, 0.5243, 0.501], ["O", 0.1888, 0.3697, 0.5782], ["N", 0.8238, 0.8045, 0.0886], ["O", 0.9744, 0.2065, 0.9415], ["N", 0.5871, 0.0314, 0.4632], ["N", 0.7256, 0.652, 0.8962], ["O", 0.6526, 0.5849, 0.5079], ["Hf", 0.02, 0.6198, 0.5095], ["O", 0.6645, 0.3716, 0.3303], ["Be", 0.1782, 0.0641, 0.4321], ["Be", 0.3544, 0.6566, 0.7861], ["Be", 0.0354, 0.4999, 0.2392], ["Hf", 0.2143, 0.9466, 0.8011], ["O", 0.207, 0.7523, 0.0471], ["N", 0.8614, 0.6953, 0.6639], ["O", 0.0152, 0.7698, 0.2949], ["Be", 0.7966, 0.7858, 0.9397], ["Hf", 0.3268, 0.1954, 0.9225], ["N", 0.1185, 0.9328, 0.1647], ["Be", 0.0718, 0.4993, 0.044], ["O", 0.5727, 0.1588, 0.682], ["Be", 0.4934, 0.4021, 0.9956], ["O", 0.3732, 0.3778, 0.9335], ["O", 0.0931, 0.5733, 0.6924], ["O", 0.3752, 0.8951, 0.1731], ["Be", 0.1808, 0.2949, 0.186], ["Hf", 0.4233, 0.0892, 0.5906], ["O", 0.8905, 0.068, 0.1254], ["Be", 0.3842, 0.2547, 0.3641], ["O", 0.3903, 0.8925, 0.6375], ["N", 0.1581, 0.3451, 0.8191], ["Hf", 0.5888, 0.2131, 0.1282], ["O", 0.2194, 0.209, 0.0723], ["O", 0.5207, 0.7601, 0.0351], ["Hf", 0.0688, 0.3499, 0.4204], ["O", 0.0598, 0.2058, 0.2353], ["Hf", 0.657, 0.3248, 0.7511], ["O", 0.5896, 0.9945, 0.1517], ["Hf", 0.7656, 0.9483, 0.2011], ["O", 0.2975, 0.7112, 0.3374], ["Be", 0.0856, 0.8891, 0.2976], ["N", 0.8285, 0.9103, 0.3799], ["Hf", 0.0778, 0.0841, 0.073], ["Be", 0.1859, 0.4543, 0.6968], ["O", 0.5291, 0.3867, 0.1314], ["O", 0.7071, 0.5569, 0.147], ["O", 0.3171, 0.5224, 0.7381], ["Hf", 0.6542, 0.855, 0.4645], ["O", 0.1931, 0.5524, 0.9574], ["N", 0.1207, 0.5296, 0.3787], ["N", 0.4949, 0.1478, 0.9839], ["O", 0.0547, 0.9772, 0.9101], ["Hf", 0.9293, 0.0615, 0.7961]]}, "structure_after_r2scan": {"lattice_angstrom": [[10.948, 0.077, -0.006], [0.077, 10.8, -0.012], [-0.006, -0.012, 10.952]], "sites_fractional": [["O", 0.7336, 0.3191, 0.5669], ["O", 0.8095, 0.8923, 0.8416], ["O", 0.7119, 0.1431, 0.2619], ["O", 0.952, 0.2276, 0.6897], ["Be", 0.5057, 0.8294, 0.7235], ["O", 0.4569, 0.2509, 0.491], ["Be", 0.8754, 0.3517, 0.6431], ["O", 0.1053, 0.9423, 0.4256], ["Be", 0.6023, 0.4694, 0.2251], ["N", 0.4795, 0.8218, 0.396], ["O", 0.5158, 0.559, 0.3065], ["O", 0.0096, 0.7111, 0.9129], ["Hf", 0.9348, 0.5889, 0.7915], ["N", 0.7567, 0.153, 0.8488], ["Be", 0.7305, 0.7026, 0.1576], ["O", 0.0022, 0.5975, 0.1336], ["Be", 0.5263, 0.5653, 0.4464], ["Be", 0.159, 0.6976, 0.9132], ["Be", 0.418, 0.4877, 0.6346], ["Be", 0.2554, 0.6195, 0.0659], ["Hf", 0.3011, 0.8367, 0.4753], ["Hf", 0.6706, 0.6225, 0.695], ["Hf", 0.7641, 0.4813, 0.9857], ["Be", 0.2551, 0.4429, 0.8849], ["O", 0.0796, 0.0212, 0.6821], ["Be", 0.2468, 0.8901, 0.0937], ["Hf", 0.6472, 0.2123, 0.4367], ["O", 0.5486, 0.4622, 0.6848], ["Be", 0.8917, 0.7756, 0.3532], ["O", 0.2699, 0.3249, 0.3204], ["O", 0.6599, 0.7754, 0.2588], ["Be", 0.0283, 0.3317, 0.8968], ["N", 0.9202, 0.4097, 0.2941], ["N", 0.2998, 0.1227, 0.7363], ["Hf", 0.1396, 0.2184, 0.6745], ["O", 0.3498, 0.5824, 0.1559], ["Hf", 0.6717, 0.0157, 0.7541], ["Be", 0.8297, 0.2079, 0.964], ["N", 0.2885, 0.9915, 0.9666], ["N", 0.2428, 0.7522, 0.8007], ["O", 0.1658, 0.7372, 0.5597], ["O", 0.8621, 0.1803, 0.4191], ["Hf", 0.0124, 0.7746, 0.0986], ["Hf", 0.9371, 0.0323, 0.4984], ["N", 0.8301, 0.9891, 0.64], ["O", 0.613, 0.4051, 0.9171], ["O", 0.1012, 0.1665, 0.4866], ["N", 0.6446, 0.8185, 0.6532], ["O", 0.1323, 0.4258, 0.1544], ["O", 0.4964, 0.6888, 0.7933], ["N", 0.9436, 0.4414, 0.5389], ["Be", 0.5796, 0.7022, 0.9188], ["Hf", 0.796, 0.4753, 0.4246], ["O", 0.8637, 0.6488, 0.4087], ["O", 0.5302, 0.9248, 0.8355], ["O", 0.7724, 0.2882, 0.0714], ["O", 0.9586, 0.4503, 0.9539], ["O", 0.4746, 0.1879, 0.2743], ["N", 0.8023, 0.4447, 0.7625], ["Hf", 0.4648, 0.9998, 0.3145], ["Hf", 0.4666, 0.725, 0.2217], ["Be", 0.1786, 0.6874, 0.6884], ["Hf", 0.4699, 0.9554, 0.0063], ["N", 0.3217, 0.0325, 0.4323], ["Hf", 0.2976, 0.5244, 0.3303], ["Hf", 0.875, 0.2379, 0.2359], ["Be", 0.8075, 0.8347, 0.6928], ["O", 0.3997, 0.5314, 0.4995], ["O", 0.1881, 0.3674, 0.5793], ["N", 0.8222, 0.8055, 0.0885], ["O", 0.9731, 0.2059, 0.9422], ["N", 0.5904, 0.0289, 0.46], ["N", 0.7267, 0.6546, 0.8953], ["O", 0.6498, 0.5962, 0.5055], ["Hf", 0.019, 0.6208, 0.5123], ["O", 0.6664, 0.3714, 0.3278], ["Be", 0.1793, 0.0631, 0.4312], ["Be", 0.3568, 0.6541, 0.7867], ["Be", 0.0341, 0.5033, 0.2399], ["Hf", 0.2166, 0.944, 0.8001], ["O", 0.2065, 0.7531, 0.046], ["N", 0.8629, 0.6943, 0.662], ["O", 0.0142, 0.7708, 0.2922], ["Be", 0.7964, 0.7878, 0.9401], ["Hf", 0.3249, 0.1966, 0.9221], ["N", 0.1213, 0.9337, 0.1669], ["Be", 0.0693, 0.5001, 0.0455], ["O", 0.5724, 0.1578, 0.6815], ["Be", 0.4936, 0.4025, 0.9939], ["O", 0.3724, 0.3802, 0.934], ["O", 0.0922, 0.5704, 0.6937], ["O", 0.3767, 0.8958, 0.1718], ["Be", 0.1811, 0.2956, 0.1866], ["Hf", 0.4225, 0.0917, 0.5925], ["O", 0.8937, 0.0669, 0.1281], ["Be", 0.3852, 0.2539, 0.3664], ["O", 0.3886, 0.8918, 0.6394], ["N", 0.1572, 0.3439, 0.8208], ["Hf", 0.59, 0.2113, 0.128], ["O", 0.2196, 0.2104, 0.0733], ["O", 0.5237, 0.7571, 0.0359], ["Hf", 0.0681, 0.3488, 0.4178], ["O", 0.0611, 0.2088, 0.237], ["Hf", 0.6585, 0.324, 0.7497], ["O", 0.5895, 0.9968, 0.1511], ["Hf", 0.7656, 0.9506, 0.2044], ["O", 0.2926, 0.7147, 0.3351], ["Be", 0.0894, 0.886, 0.2982], ["N", 0.8298, 0.9103, 0.3816], ["Hf", 0.0806, 0.0843, 0.0732], ["Be", 0.1871, 0.4521, 0.6974], ["O", 0.5296, 0.3867, 0.1292], ["O", 0.7057, 0.5579, 0.1457], ["O", 0.3169, 0.5224, 0.7335], ["Hf", 0.6549, 0.8463, 0.4644], ["O", 0.1896, 0.5515, 0.9588], ["N", 0.119, 0.53, 0.3795], ["N", 0.493, 0.1484, 0.9845], ["O", 0.056, 0.9754, 0.9118], ["Hf", 0.9291, 0.0574, 0.7971]]}, "run_times": ["r²SCAN and HSE06 on the channel in our DFT code, 2 runs (3 to 12 atoms): 8 to 30 s each on 16 vCPUs (AMD EPYC, Intel Xeon).", "melt, quench and vibrations of the glass with PET-MAD, 6 runs (120 atoms): 2,384 to 2,789 s each on 4 vCPUs (AMD EPYC).", "r²SCAN relaxation of the glass in our DFT code, 6 runs (120 atoms): 161 to 2,088 s each on 16 vCPUs (AMD EPYC, Intel Xeon).", "levels of the glass in our DFT code, once with HSE06 and twice with dielectric-dependent PBE0, 6 runs (120 atoms): 482 to 999 s each on 16 vCPUs (AMD EPYC, Intel Xeon).", "melt and quench of the film with PET-MAD, 16 runs (145 atoms): 2,393 to 2,933 s each on 4 vCPUs (AMD EPYC).", "relaxation of the sheet on the film with PET-MAD and D3, 16 runs (181 atoms): 491 to 1,113 s each on 4 vCPUs (AMD EPYC).", "r²SCAN+rVV10 relaxation of the stack in our DFT code, 16 runs (181 atoms): 78 to 226 s each on 16 vCPUs (AMD EPYC, Intel Xeon)."]}